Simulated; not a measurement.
{"formula": "ZnCo2O4", "space_group": "Fd-3m", "property": "relaxed structure and ground state", "method": {"name": "PBE", "program": "dft", "in_general": "The crystal is relaxed with density functional theory in a plane-wave PAW code, using PBE, a GGA functional, with spin. DFT starts from a learned potential's guess (PET-MAD or PET-OMat) where that lies near the starting structure, and from the starting structure too where the guess goes far. A few collinear magnetic orders are tried wherever a moment survives, and the relaxation keeps the starting symmetry unless such an order lowers it. All this is at 0 K, for perfectly ordered crystals, without zero-point energy, spin–orbit coupling, a Hubbard U or long-range dispersion forces."}, "values": {"volume_Å3_per_atom": 9.67, "density_g_per_cm3": 6.06, "formation_energy_eV_per_atom": -1.202, "band_gap_eV": 0.75, "least_direct_gap_eV": 0.75, "magnetic_order": "none"}, "structure": {"origin_choice": 2, "cell": {"a": 8.152}, "sites": [["Zn", "8a", 0.125, 0.125, 0.125], ["Co", "16d", 0.5, 0.5, 0.5], ["O", "32e", 0.2647, 0.2647, 0.2647]], "relaxed_in": "PBE", "starting_structure": "a calculated one from the Materials Project", "before_relaxation": {"space_group": "Fd-3m", "origin_choice": 2, "cell": {"a": 8.067}, "sites": [["Zn", "8a", 0.125, 0.125, 0.125], ["Co", "16d", 0.5, 0.5, 0.5], ["O", "32e", 0.2641, 0.2641, 0.2641]]}}, "notes_on_the_results": {"notes": ["Relaxed ZnCo₂O₄: space group Fd-3m, 14 atoms in the primitive cell, 9.67 Å³ per atom, 6.06 g/cm³", "Neighbours: Zn has 4 O at 1.97 Å [ZnO₄ tetrahedron]. Co has 6 O at 1.93 Å [CoO₆ octahedron, angles 83 to 97°]. O has 3 Co at 1.93 Å and 1 Zn at 1.97 Å. The shortest Co–Co distance is 2.88 Å, Zn–Co 3.38 Å and Zn–Zn 3.53 Å.", "Formation energy: −1.202 eV per atom, from hcp Zn (space group P6_3/mmc), ferromagnetic hcp Co (space group P6_3/mmc) and O₂ molecules.", "Magnetism: no moments. No lower state came from starting with parallel or opposed spins.", "Band gap (PBE): 0.75 eV, direct, at a point near k = (0.92, 0, 0). Here k is in the reciprocal axes of the conventional cell."]}, "run_times": {"this_calculation": ["PBE single point, 10 runs: from 3 s (14 atoms, 5×5×5 k-mesh, light settings) to 29 s (28 atoms, 64 k-points, spin-polarised, light settings) on 4 vCPUs, summing to 95 s.", "PBE relaxation (14 atoms, 5×5×5 k-mesh, 5 steps): 7 s on 4 vCPUs (Intel Xeon).", "PBE single point with band energies, 3 runs (14 atoms, 6×6×6 k-mesh): from 4 s (bands at 24 k-points) to 9 s (bands at 47 k-points) on 4 vCPUs, summing to 17 s.", "Together these used 7.9 vCPU-minutes."]}}